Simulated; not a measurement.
{"formula": "LiLa4AuO8", "space_group": "Cmmm", "property": "electronic permittivity and Born charges", "method": {"name": "HSE06 perturbation theory, with the ions held, on the structure from r²SCAN", "program": "dft", "known_error": "In our tests of HSE06 on 19 crystals without moments, the electronic permittivity was typically 2% from the measured one, and at worst 35% too low."}, "notes": ["The indices and the reflectance, at normal incidence, hold well below the gap and above the vibrations, and the polarisability is by Clausius and Mossotti's relation. A single permittivity is a mean over directions, and the single index and the reflectance follow from the mean electronic permittivity. The principal indices are listed lowest first, and the birefringence is their spread.", "Tensors have x along a and y in the plane of a and b, and a Born tensor is that of the atom at its site's listed position, with a row for each direction of the field. An element's sites are numbered in the structure's order.", "The structure's stability wasn't tested in HSE06.", "The values leave out spin–orbit coupling.", "The remaining notes are on the crystal's structure and ground state.", "In our tests on compounds of Rh, Ir, Pd, Pt or Au with oxygen or a halogen, the gap in r²SCAN was typically 30 to 50% narrower than HSE06's, which may itself be too wide."], "structure": {"cell": {"a": 5.753, "b": 12.485, "c": 5.753}, "sites": [["Li", "2a", 0, 0, 0], ["La", "4i", 0, 0.351, 0], ["La", "4j", 0, 0.1496, 0.5], ["Au", "2c", 0.5, 0, 0.5], ["O", "8m", 0.25, 0.25, 0.2493], ["O", "8o", 0.2525, 0, 0.2526]], "relaxed_in": "r²SCAN", "starting_structure": "a measured one from the Crystallography Open Database"}, "values": {"electronic_permittivity": 4.22, "refractive_index": 2.05, "principal_refractive_indices": [1.97, 2.094, 2.094], "birefringence": 0.123, "reflectance_below_the_gap": 0.119, "electronic_polarisability_Å3_per_formula_unit": 25.5, "electronic_permittivity_tensor": [[4.38, 0, 0], [0, 3.88, 0], [0, 0, 4.38]], "born_charges_e": [{"site": "Li", "mean": 1.5, "tensor": [[1.8, 0, 0], [0, 0.89, 0], [0, 0, 1.81]]}, {"site": "La1", "mean": 4.06, "tensor": [[3.51, 0, 0], [0, 3.94, 0], [0, 0, 4.74]]}, {"site": "La2", "mean": 4.03, "tensor": [[4.65, 0, 0], [0, 4.01, 0], [0, 0, 3.43]]}, {"site": "Au", "mean": 1.41, "tensor": [[2.17, 0, 0], [0, -0.09, 0], [0, 0, 2.16]]}, {"site": "O1", "mean": -2.66, "tensor": [[-2.83, 0.12, 0], [0.07, -2.31, 0], [0, 0, -2.84]]}, {"site": "O2", "mean": -2.12, "tensor": [[-2.24, 0, -0.29], [0, -1.87, 0], [-0.29, 0, -2.24]]}]}, "ground_state": {"method": "r²SCAN", "program": "dft", "energy_above_hull_meV_per_atom": 0, "magnetic_order": "none"}, "run_times": {"this_property": ["HSE06 single point (14 atoms, 3×3×3 k-mesh): 11 s on 16 vCPUs (AMD EPYC).", "HSE06 DFPT permittivity and Born charges with their ground state (14 atoms, 3×3×3 k-mesh, further k-points of its own for the field's response): 49 s on 16 vCPUs (AMD EPYC).", "Together these used 16 vCPU-minutes."]}}